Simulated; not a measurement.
{"formula": "CsSnI3", "space_group": "P4/mbm", "property": "band gap under pressure", "method": {"name": "r²SCAN+rVV10, from cells of slightly less and more volume with the shape and atoms relaxed, at 0 K", "program": "dft", "known_error": "In our tests of r²SCAN on nine mostly stiff crystals without moments, the gap's dE/d ln V was on average 1.0 eV from the measured one and its dE/dP 7 meV per GPa, though a soft crystal's error per GPa can be many times that."}, "notes": ["The remaining notes are on the crystal's structure and ground state.", "A real form can lie above another if it is made at high pressure or temperature. DFT can also misrank two forms, as r²SCAN puts rutile above anatase, and hcp Co above bcc.", "The ground state's two gaps alone don't show whether spin–orbit coupling has inverted the bands.", "With spin–orbit coupling a gap in r²SCAN+rVV10 is usually too narrow, unless the bands are inverted, so it needn't be nearer the real one than the gap without."], "caution": "Some of these results are doubtful; see the notes after them.", "values": {"gap_slope_with_pressure_meV_per_GPa": -206, "gap_slope_with_log_volume_eV": 3.86, "least_direct_gap_slope_with_log_volume_eV": 3.86, "hydrostatic_bulk_modulus_GPa": 18.8}, "structure": {"cell": {"a": 8.567, "c": 6.254}, "sites": [["Cs", "2c", 0, 0.5, 0.5], ["Sn", "2a", 0, 0, 0], ["I", "2b", 0, 0, 0.5], ["I", "4g", 0.1946, 0.6946, 0]], "relaxed_in": "r²SCAN+rVV10", "starting_structure": "a measured one from the Crystallography Open Database"}, "ground_state": {"method": "r²SCAN+rVV10", "program": "dft", "energy_above_hull_meV_per_atom": 20, "band_gap_eV": 0.48, "band_gap_with_spin_orbit_eV": 0.25, "magnetic_order": "none"}, "notes_on_the_results": {"notes": ["With 2% less and more volume (steps of 0.02 in ln V), and the shape and atoms relaxed, the pressure changes by +0.40 and −0.35 GPa, which is a bulk modulus of 18.8 GPa. Each 1% of volume changes a by 0.39% and c by 0.21%.", "The r²SCAN+rVV10 gap changes by −82 meV when squeezed and by +72 meV when stretched, so dE/d ln V is 3.86 eV and dE/dP is −205.5 meV per GPa.", "The gap stays direct, so the least direct gap has nearly the same slope.", "Spin–orbit coupling may invert the bands, and these values, which leave it out, could then be far off.", "The remaining notes are on the crystal's structure and ground state.", "The crystal lies 20 meV per atom above another structure of this formula, a measured one (COD 4117956) in space group Pnma.", "In r²SCAN+rVV10, a gap as narrow as this crystal's is often half the real one, or less."]}, "run_times": {"this_property": ["r²SCAN+rVV10 relaxation in a fixed cell, 7 runs (10 atoms, 90 k-points): from 6 s (1 step) to 14 s (3 steps) on 16 vCPUs (AMD EPYC), summing to 68 s.", "r²SCAN+rVV10 single point with band energies, 3 runs (10 atoms, 54 k-points, bands at 32 k-points): 9 to 15 s each on 16 vCPUs (AMD EPYC), summing to 33 s.", "Together these used 27 vCPU-minutes."]}}